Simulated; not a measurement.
{"subject": "Diffusion of one Mo adatom on bare θ-TaN(0001), ending in Ta", "series": ["Adatoms on bare θ-TaN(0001), ending in Ta, in which the adatom changes", "Mo adatoms on bare faces of compounds and semiconductors, in which the substrate changes"], "substrate": "The cell has Ta₄₈N₃₆ and one adatom, in 10.15 × 10.15 Å at 120°, and is 24.1 Å high. The slab was cut from the bulk crystal, with 7 atomic layers, and Ta outermost on both sides. The lowest 3 are held at the bulk's places. Its lattice constants are r²SCAN+rVV10's. θ-TaN has the structure of WC, and isn't the usual hexagonal phase, ε. Barrier films are mostly cubic or amorphous. The clean slab was relaxed in each semilocal method, also from one random shake, which found nothing lower by over 0.02 eV.", "method": {"rev-vdW-DF2": "Plane-wave PAW in the DFT code, with a cutoff of 510 eV (the middle of a smooth one), 3 × 3 k-points centred on Γ, Gaussian smearing of 0.15 eV extrapolated to zero, and a dipole correction. Sites and saddles were run without spin, unless a test of each found a lower magnetic state. Each site and saddle is converged to 0.03 eV/Å on DFT's own forces, and each saddle's DFT curvature along its path is negative or nearly zero, unless a doubt says otherwise. Forces had an SCF tolerance of 1e-6 eV an atom, which is looser than the default. Each energy had the default, and the program's search for lower electronic states. In a magnetic slab that search keeps the order of the slab's moments.", "r²SCAN+rVV10": "Converged in the same way in the same cell, with a cutoff of 510 eV. Its points began at rev-vdW-DF2's, and it had no search of its own for other sites or paths.", "RPBE": "Converged in the same way in the same cell, with a cutoff of 510 eV. Its points began at rev-vdW-DF2's, and it had no search of its own for other sites or paths.", "search": "The learned potential PET-MAD-S v1.6.0 and then PET-OMat-S v1.0.0, corrected to this case's 14 rev-vdW-DF2 points, proposed the structures. From 6 unlike places it found 2 sites and traced 2 paths between sites. Exchange with the surface's atoms isn't covered. Every energy here is DFT's, but which sites a saddle joins, and the stability of each point in other directions, rest on that corrected potential.", "left_out": "The energies have no zero-point or thermal part, and no spin–orbit coupling. The cell is neutral, and the surface has no defects but those named."}, "known_errors": ["Against 87 measured barriers on flat faces, mostly of metals, r²SCAN+rVV10's median error is 26% (0.08 eV), more often too high than too low, which misses our mark of 20%. Between cases that share an adatom or a substrate and differ by over 0.1 eV, it has the right order in 169 of 186 pairs, with a mean error of 47% of the mean difference. The measurements have errors too, and those of different laboratories sometimes differ severalfold. Only 9 of them aren't on metals (Ge(001), Si(001), TiO2(110), graphene), and there the median error is 31% (0.09 eV), or 26% in PBEsol.", "Against 26 measured adsorption energies of metal atoms, nearly all on metals, r²SCAN+rVV10's median error is 26% (0.53 eV; always guessing the measured median gives 15%), and it binds too strongly in 21. That misses our mark of 10%.", "A harder search from other starts, begun on another potential, was made for 19 random cases of this sort (4 slower ones, on the less symmetric faces above all, had not ended, and may do worse). It changed 1 of 18 barriers by over 0.03 eV (+0.12 eV), and 3 more had a value in only one of the searches. Rearranged structures are only met by chance, and it met one over 0.1 eV below the usual search's lowest in 4 of those cases. In one its lowest site was 0.1 eV (3%) lower.", "Thicker or wider slabs of this sort weren't tried with an adatom."], "meanings": "An adsorption energy is from the clean slab and the free atom, and is negative where the atom binds. A barrier for hopping is the highest saddle on the lowest route that was found from the adatom's lowest site to a copy of it, less that site's energy. A structure counts as rearranged, and not as a site, if an atom of the slab has left its place, or if the adatom lies over 2 Å below where it would touch the slab from above (by covalent radii).", "doubts": ["Some of these results are doubtful; see the notes after them."], "energies_eV": {"barrier for hopping, in the easiest direction": {"rev-vdW-DF2": 0.281, "r²SCAN+rVV10": 0.305, "RPBE": 0.277}, "adsorption energy": {"rev-vdW-DF2": -5.676, "r²SCAN+rVV10": -4.982, "RPBE": -4.762}}, "agreement_between_methods": ["The barrier for hopping spans 0.028 eV among these 3 methods, or 10% of their mean size.", "The adsorption energy spans 0.914 eV among these 3 methods, or 18% of their mean size.", "They agree on the sign of each energy that more than one of them gives."], "rates_per_second": {"about": "At 25, 100, 250 and 400 °C, for crossing one copy of that saddle from the site that its barrier counts from, by transition-state theory with no tunnelling or recrossing. Every method takes rev-vdW-DF2's prefactors, which treat the adatom alone, on a held slab, as a quantum harmonic oscillator. The prefactors haven't been checked against measurements, and an error of 0.1 eV in a barrier changes a rate 49-fold at 25 °C and 5.6-fold at 400 °C.", "hopping, in the easiest direction": {"prefactor": "2.3e12, 2.3e12, 2.3e12, 2.3e12 (from vibrations of 3.0, 3.0 and 7.1 THz at the site, and 4.0 and 7.1 THz across the saddle)", "rev-vdW-DF2": "4.0e7, 3.6e8, 4.5e9, 1.8e10", "r²SCAN+rVV10": "1.6e7, 1.7e8, 2.6e9, 1.2e10", "RPBE": "4.7e7, 4.1e8, 4.9e9, 1.9e10", "fastest_over_slowest": "3, 2.4, 1.9, 1.6"}}, "routes_in_rev-vdW-DF2": {"barrier for hopping, in the easiest direction": "Routes of this height span the whole plane. On the corrected potential one of them has 2 moves, of 1.7 and 1.7 Å, and advances by (-2.5, -1.5) Å."}, "sites_and_saddles_in_rev-vdW-DF2": {"lowest site": {"nearest_neighbours_A": "3 Ta at 2.57", "height_over_the_clean_slab's_outermost_atom_A": 1.9, "most_displaced_atom_of_the_slab": "N, by 0.05 Å", "adatom's_Bader_charge_e": -0.45, "adatom's_Hirshfeld_moment_muB": 0.0, "change_in_the_work_function_eV": -0.59, "atoms_around_the_adatom_A": "Mo 0.00 0.00 0.00; Ta 0.86 1.49 -1.91; Ta 0.86 -1.49 -1.91; Ta -1.72 0.00 -1.91; N 1.69 0.00 -3.36; N -0.85 -1.46 -3.36; N -0.85 1.46 -3.36; Ta 3.39 0.00 -1.87; Ta -1.70 2.94 -1.87; Ta -1.70 -2.94 -1.87"}, "saddle of the hop": {"energy_over_the_lowest_site_eV": 0.281, "nearest_neighbours_A": "1 Ta at 2.47, 1 Ta at 2.48", "height_over_the_clean_slab's_outermost_atom_A": 1.92, "most_displaced_atom_of_the_slab": "Ta, by 0.08 Å", "adatom's_Bader_charge_e": -0.37, "adatom's_Hirshfeld_moment_muB": 0.0, "change_in_the_work_function_eV": -0.55, "adatom's_rough_share_of_the_motion_along_the_path": 0.97, "atoms_around_the_adatom_A": "Mo 0.00 0.00 0.00; Ta -0.04 1.50 -1.97; Ta -0.03 -1.51 -1.96; Ta 2.44 -0.01 -1.86; Ta -2.54 -0.01 -1.89; N 0.80 -0.01 -3.40; N -1.75 1.45 -3.40; N -1.75 -1.47 -3.40"}, "other site 1": {"energy_over_the_lowest_site_eV": 0.087, "nearest_neighbours_A": "3 Ta at 2.56", "height_over_the_clean_slab's_outermost_atom_A": 1.93, "most_displaced_atom_of_the_slab": "Ta, by 0.03 Å", "adatom's_Bader_charge_e": -0.31, "adatom's_Hirshfeld_moment_muB": 0.0, "change_in_the_work_function_eV": -0.5, "atoms_around_the_adatom_A": "Mo 0.00 0.00 0.00; Ta -0.84 -1.46 -1.93; Ta -0.84 1.46 -1.93; Ta 1.69 0.00 -1.93; N 0.00 0.00 -3.41; Ta -3.35 0.00 -1.92; Ta 1.68 2.90 -1.92; Ta 1.68 -2.90 -1.92"}}, "clean_surface": {"work_function_eV": {"rev-vdW-DF2": 5.22, "r²SCAN+rVV10": 5.22, "RPBE": 4.92}, "top_layer's_d_band_centre_from_the_Fermi_level_eV": {"rev-vdW-DF2": {"Ta": 1.27}}, "largest_Hirshfeld_moment_of_an_atom_muB": {"rev-vdW-DF2": 0.0, "r²SCAN+rVV10": 0.32, "RPBE": 0.0}}, "free_atom": {"moment_muB": {"rev-vdW-DF2": 6.0, "r²SCAN+rVV10": 6.0, "RPBE": 6.0}}, "notes_on_the_results": {"doubts": ["For the clean slab, the program warned in r²SCAN+rVV10 that a lower magnetic order may exist.", "For the saddle of the hop and clean slab, the program warned in r²SCAN+rVV10 that it couldn't confirm the electronic state as the lowest.", "The clean slab is magnetic in r²SCAN+rVV10 (up to 0.32 μB on an atom), but not in rev-vdW-DF2 and RPBE. That magnetism may be an error of the functional, which its values then carry."]}, "run_times": ["r²SCAN+rVV10 relaxation of a clean slab (84 atoms): 3,736 s on 16 vCPUs (AMD EPYC).", "rev-vdW-DF2 relaxation of a clean slab, 2 runs (84 atoms): 76 to 416 s each on 16 vCPUs (AMD EPYC).", "search for sites and paths on the learned potential PET-MAD-S v1.6.0 (85 atoms): 70 s on 8 vCPUs (AMD EPYC).", "rev-vdW-DF2 single points that steer the search in the DFT code, 3 runs (85 atoms): 99 to 205 s each on 16 vCPUs (AMD EPYC).", "search for sites and paths on the learned potential PET-OMat-S v1.0.0, corrected to the DFT points so far, 5 runs (85 atoms): 68 to 93 s each on 8 vCPUs (AMD EPYC).", "rev-vdW-DF2 points that settle a minimum, and its search for lower states, in the DFT code, 2 runs (85 atoms): 380 to 398 s each on 16 vCPUs (AMD EPYC).", "rev-vdW-DF2 points that settle a saddle, and its search for lower states, in the DFT code (85 atoms): 520 s on 16 vCPUs (AMD EPYC).", "rev-vdW-DF2 single point of a clean slab, with the search for lower states, in the DFT code (84 atoms): 363 s on 16 vCPUs (AMD EPYC).", "rev-vdW-DF2 states of a free atom in the DFT code (1 atoms): 24 s on 8 vCPUs (AMD EPYC).", "rev-vdW-DF2 single points for the adatom's vibrations in the DFT code, 2 runs (85 atoms): 221 to 268 s each on 16 vCPUs (AMD EPYC).", "r²SCAN+rVV10 single point of a clean slab, with the search for lower states, in the DFT code (84 atoms): 2,567 s on 16 vCPUs (AMD EPYC).", "r²SCAN+rVV10 states of a free atom in the DFT code (1 atoms): 32 s on 8 vCPUs (AMD EPYC).", "r²SCAN+rVV10 points that settle a minimum, and its search for lower states, in the DFT code, 2 runs (85 atoms): 2,214 to 2,784 s each on 16 vCPUs (AMD EPYC).", "r²SCAN+rVV10 points that settle a saddle, and its search for lower states, in the DFT code (85 atoms): 2,702 s on 16 vCPUs (AMD EPYC).", "RPBE relaxation of a clean slab, 2 runs (84 atoms): 134 to 441 s each on 16 vCPUs (AMD EPYC).", "RPBE single point of a clean slab, with the search for lower states, in the DFT code (84 atoms): 514 s on 16 vCPUs (AMD EPYC).", "RPBE states of a free atom in the DFT code (1 atoms): 12 s on 8 vCPUs (AMD EPYC).", "RPBE points that settle a minimum, and its search for lower states, in the DFT code, 2 runs (85 atoms): 433 to 450 s each on 16 vCPUs (AMD EPYC).", "RPBE points that settle a saddle, and its search for lower states, in the DFT code (85 atoms): 665 s on 16 vCPUs (AMD EPYC)."]}